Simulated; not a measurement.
{"formula": "KCa2Br5", "space_group": "Immm", "property": "refractive index and optical absorption", "method": {"name": "r²SCAN+rVV10 by independent particles, moved to HSE06's gap, without excitons, local fields, phonons or spin–orbit coupling", "program": "dft", "known_error": "In our tests on 54 crystals with direct gaps over 1.2 eV, it missed the refractive index measured below the gap by 3% on average, while Abbe numbers were about a quarter too high, and absorption near the edge was often only half the measured."}, "notes": ["The onsets rest on HSE06's gap, which is too narrow in such halides, and leave out excitons, which lower a real edge and so take back part of that error. In our tests on five, that gap lay from 1.5 eV under the measured edge of absorption to 0.3 above it.", "The remaining notes are on the crystal's structure and ground state.", "The gap of a halide in r²SCAN+rVV10 is typically 25 to 35% too narrow, by our tests."], "caution": "Some of these results are doubtful; see the notes after them.", "values": {"refractive_index_at_long_wavelengths": 1.8, "electronic_permittivity": 3.24, "refractive_index_at_589_nm": 1.84, "refractive_index_at_589_nm_by_polarisation": {"along a": 1.82, "along b": 1.84, "along c": 1.85}, "birefringence_at_long_wavelengths": 0.032, "birefringence_at_589_nm": 0.036, "abbe_number": 33, "onset_of_direct_absorption_at_1_per_μm_eV": 5.19, "onset_above_band_gap_eV": 0.26, "onset_of_direct_absorption_at_10_per_μm_eV": 5.65, "direct_absorption_at_589_nm_per_μm": 0, "efficiency_of_an_ideal_solar_cell_0.5_μm_thick_by_direct_absorption_percent": 0.0}, "structure": {"cell": {"a": 4.36, "b": 7.382, "c": 15.24}, "sites": [["K", "2a", 0, 0, 0], ["Ca", "4j", 0.5, 0, 0.3145], ["Br", "2d", 0.5, 0, 0.5], ["Br", "8l", 0, 0.2641, 0.347]], "relaxed_in": "r²SCAN+rVV10", "starting_structure": "a calculated one from the Alexandria database"}, "ground_state": {"method": "r²SCAN+rVV10", "program": "dft", "energy_above_hull_meV_per_atom": 50, "magnetic_order": "none"}, "notes_on_the_results": {"notes": ["Every transition is moved up by 0.60 eV, which makes the least direct gap 4.93 eV, as in HSE06. That is also its band gap.", "The transition across r²SCAN+rVV10's least direct gap, at Γ, is weak: its Kane energy 2|p|²/m is 0.97 eV, as a mean over polarisations (2.9 along a, 0.00 along b and 0.00 along c). The first transition at that point whose mean Kane energy is 1 eV or more lies 0.51 eV higher.", "Some polarisation reaches 1 per μm at 4.98 eV, and at 5.34 eV all of them do, a spread of 0.36 eV. By axis, it is first reached at 4.98 eV along a, 5.30 eV along b and 5.34 eV along c.", "Up to 12 eV, the mean ε₂, smoothed by 0.1 eV, has a peak of 5.7 at 8.2 eV.", "Spin–orbit coupling, which is left out, narrows the band gap by 0.09 eV, and may move the onsets by as much."]}, "run_times": {"this_property": ["HSE06 single point with band energies (8 atoms, 36 k-points, bands at 5 k-points): 10 s on 16 vCPUs (Intel Xeon).", "r²SCAN+rVV10 single point with independent-particle optics (8 atoms, 64 k-points, 32-point k-mesh for the optics, 86 bands, k·p interpolation between the k-points): 89 s on 4 vCPUs (Intel Xeon).", "r²SCAN+rVV10 single point with independent-particle optics (8 atoms, 64 k-points, 1 k-point for the optics, 32 empty bands): 33 s on 4 vCPUs (Intel Xeon).", "Together these used 11 vCPU-minutes."]}}